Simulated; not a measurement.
{"formula": "CoAl6", "space_group": "Cmcm", "property": "electron–phonon coupling and superconductivity", "method": {"name": "An attempt at harmonic phonons and their coupling to the electrons by linear response in r²SCAN, without spin–orbit coupling", "program": "dft", "known_error": "In our tests, several metals that have been made had an imaginary phonon in PBEsol, and of the 48 that didn't, three had one in r²SCAN."}, "notes": ["The remaining notes are on the crystal's structure and ground state.", "r²SCAN puts the magnetic metals Cr, Fe and Co too low in energy beside many of their compounds, so one that has been made can seem unstable, most of all where that element is among its competing phases."], "structure": {"cell": {"a": 7.394, "b": 6.383, "c": 8.694}, "sites": [["Co", "4c", 0, 0.0365, 0.25], ["Al", "8e", 0.1792, 0, 0], ["Al", "8f", 0, 0.3538, 0.0997], ["Al", "8g", 0.1814, 0.7055, 0.25]], "relaxed_in": "r²SCAN", "starting_structure": "a calculated one from the Alexandria database"}, "values": {"electron_phonon_coupling_lambda": null, "superconducting_temperature_K": null}, "ground_state": {"method": "r²SCAN", "program": "dft", "energy_above_hull_meV_per_atom": 59, "magnetic_order": "none"}, "notes_on_the_results": {"notes": ["No value is given. In r²SCAN it has an imaginary harmonic phonon, of 2.8i meV at q = (0.5, 0, 0) in the reciprocal axes of the cell that is given, but the energy's curvature along that mode is only −0.054 eV/Å². That is small enough to be an error of the meshes or the functional. In that phonon, Al has 97% of the atoms' mean square displacement. That displacement is 65% along c and 32% along b. Of the mean square motion between Al and its nearest neighbours (Al and Co), 2% is along the bonds and the rest across them. The run stops at the first phonon past about 2.5i meV, so any that it hadn't reached may be more strongly imaginary. There were 4 runs, in which the phonons' mesh, the k-points and the Fermi surface's mesh stood for supercells of the following widths. At 11, 34 and 91 Å, some phonons came out imaginary between the calculated wavevectors. At 13, 38 and 102 Å, the same happened. At 15, 31 and 93 Å, a calculated phonon was imaginary, at 2.9i meV. At 15, 46 and 93 Å, a calculated phonon was imaginary, at 2.8i meV."]}, "run_times": {"this_property": ["r²SCAN single point, 2 runs (14 atoms): 6 s (48 k-points) and 29 s (500 k-points) on 4 vCPUs (Intel Xeon).", "r²SCAN relaxation (14 atoms, 192 k-points, 2 steps): 7 s on 16 vCPUs (AMD EPYC).", "r²SCAN DFPT electron–phonon coupling with its ground state, Boltzmann resistivity and Eliashberg equations, stopped early after an imaginary phonon, 4 runs (14 atoms): from 13 min (128 k-points, 16-point q-mesh) to 70 min (216 k-points, 8-point q-mesh) on 60 vCPUs (Intel Xeon), summing to 3.2 h.", "Together these used 189 vCPU-hours."]}}